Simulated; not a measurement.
{"material": "amorphous Ge₂₃Ga₅Se₇₂", "nominal_atomic_percent": {"Ga": 5.0, "Ge": 23.0, "Se": 72.0}, "how_its_cells_were_made": "A learned potential (a NEP) cooled 6 melts of about 100 atoms (starting temperature 1200 K) at 0.7 K/ps, under 0.3 GPa, and another, PET-MAD, annealed them. VASP, in r²SCAN+rVV10 without spin, then relaxed each glass's atoms and volume at 0 K. The melts were cooled under a load, which was chosen to bring six trial glasses near their measured densities. So fast a quench leaves more disorder than a real glass has, and the composition may really crystallise or unmix.", "cell": "Number 2 of 6. One cell's values scatter about the glass's.", "atoms_in_the_cell": {"Ga": 6, "Ge": 23, "Se": 73}, "structure": {"method": "A learned potential's quench, last relaxed in r²SCAN+rVV10 by our DFT code.", "cubic_cell_side_angstrom": 14.561, "positions_angstrom": {"Ga": [[6.33, 11.69, 12.56], [6.68, 7.44, 3.09], [6.47, 10.16, 5.13], [12.56, 11.33, 3.61], [4.31, 12.77, 7.04], [5.37, 8.68, 12.36]], "Ge": [[12.37, 1.94, 1.78], [10.3, 1.87, 13.22], [5.01, 3.52, 13.17], [6.55, 13.79, 5.02], [6.95, 0.7, 11.7], [9.58, 11.88, 5.45], [5.87, 5.6, 10.34], [12.96, 12.69, 6.81], [1.94, 0.07, 0.66], [3.84, 7.65, 5.26], [12.34, 4.83, 5.84], [1.3, 9.33, 7.13], [11.51, 10.51, 12.17], [3.41, 2.5, 1.81], [2.57, 8.29, 14.47], [12.1, 11.2, 0.6], [10.46, 8.67, 10.0], [0.05, 6.91, 13.33], [9.32, 6.03, 9.07], [5.95, 1.36, 8.19], [9.96, 6.19, 3.61], [3.68, 11.63, 14.2], [12.19, 4.69, 14.1]], "Se": [[7.55, 6.36, 1.1], [1.07, 4.56, 3.94], [13.03, 13.59, 10.22], [12.31, 0.97, 14.16], [5.87, 1.47, 4.46], [3.99, 10.72, 12.01], [3.08, 4.57, 12.21], [2.23, 7.48, 8.39], [1.31, 6.45, 0.74], [4.38, 6.65, 3.23], [12.65, 8.8, 10.94], [3.98, 11.05, 8.59], [7.55, 2.05, 9.82], [12.85, 4.24, 1.76], [14.52, 5.47, 11.43], [13.52, 9.89, 1.92], [3.87, 0.18, 2.07], [10.31, 9.99, 14.15], [9.75, 7.06, 1.45], [10.85, 10.08, 4.74], [7.0, 13.11, 10.79], [5.23, 3.79, 0.99], [3.67, 1.1, 8.87], [13.84, 14.45, 8.18], [0.01, 13.66, 1.58], [6.6, 2.74, 6.32], [9.89, 10.94, 10.44], [6.86, 4.81, 12.36], [14.0, 0.8, 3.09], [5.68, 8.35, 6.5], [2.74, 10.23, 1.3], [1.62, 11.17, 8.59], [10.21, 1.57, 2.74], [7.05, 9.76, 2.91], [10.81, 13.63, 6.44], [13.95, 3.22, 5.02], [5.31, 7.86, 10.12], [13.66, 3.58, 12.56], [8.41, 13.15, 3.74], [4.77, 1.25, 12.47], [5.79, 12.51, 0.18], [12.34, 7.03, 14.02], [2.89, 3.14, 4.12], [13.52, 9.06, 6.83], [11.32, 12.83, 2.1], [4.67, 7.33, 14.14], [12.87, 5.48, 8.08], [10.74, 14.09, 10.36], [14.3, 12.3, 4.95], [9.29, 6.97, 11.23], [13.08, 11.99, 13.1], [8.23, 0.85, 13.73], [11.06, 4.31, 8.99], [7.99, 10.89, 6.86], [9.92, 4.12, 13.8], [12.15, 6.68, 4.38], [2.94, 0.13, 6.86], [2.71, 6.01, 6.66], [12.87, 10.77, 8.28], [7.51, 9.64, 12.6], [2.19, 13.28, 13.31], [1.62, 2.41, 0.28], [4.81, 12.12, 4.73], [3.86, 4.3, 10.04], [10.29, 3.6, 6.06], [8.09, 6.52, 4.94], [10.03, 7.92, 7.81], [10.82, 1.81, 10.9], [1.19, 8.83, 12.57], [6.67, 13.72, 7.46], [9.51, 3.59, 3.78], [2.23, 9.38, 4.96], [7.19, 5.2, 8.36]]}}, "density": {"method": "The volume that VASP's r²SCAN+rVV10 gave after the learned potential's quench.", "known_error": "It was about 4% under the measured density in 32 chalcogenide glasses and films.", "g_per_cm3": 4.22}, "thermal_conductivity": {"method": "Calculated by the harmonic theory of Allen and Feldman, in r²SCAN+rVV10 without spin, by our plane-wave PAW DFT code. That relaxed the cell's atoms again at its volume, to 0.003 eV/Å, and found its force constants by perturbation theory, at 420 eV and Γ. They were interpolated to 4×4×4 wavevectors. The long-ranged forces of the Born charges are left out in this cell, where the filled and empty levels at that k-point, which may be a defect's, lie within 0.5 eV, and the levels there are smeared by 0.05 eV. A mode's diffusivity sums its couplings to the others by the heat flux, and we gave that sum's delta function a Gaussian's standard deviation of 0.39 meV, which is four spacings of the lower half of the modes. The modes have Bose–Einstein statistics, and the structure is frozen at every temperature. Anharmonicity, the long free paths of sound waves, any electrons' heat and a film's interfaces are left out.", "known_error": "It usually reads low, and it failed its check on changes. For about 35 chalcogenide glasses and films at room temperature, it gave a median of about 0.75 of the measured value, and 0.6 to 1.15 for eight in ten. Most bulk selenides read about 0.7, as did Ge₂Sb₂Te₅, the best-measured film, while one laboratory's films and two Te-rich glasses mostly read high. It followed the changes among bulk Ge–Ga–Se glasses, but among like tellurides it did worse than assuming none. Other temperatures are unchecked, and many such glasses soften or crystallise below 600 K.", "at_300_k_w_per_m_k": 0.144, "along_x_y_and_z_at_300_k_w_per_m_k": [0.143, 0.156, 0.135], "by_temperature_w_per_m_k": {"100 K": 0.13, "150 K": 0.138, "200 K": 0.141, "250 K": 0.143, "300 K": 0.144, "400 K": 0.145, "500 K": 0.146, "600 K": 0.146}}, "run_times": ["r²SCAN+rVV10 relaxation, perturbation theory and Allen–Feldman sums in our DFT code (102 atoms): 3,647 s on 16 vCPUs (AMD EPYC)."]}